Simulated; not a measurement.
{"formula": "LiScSeS", "space_group": "R3m", "property": "refractive index and optical absorption", "method": {"name": "r²SCAN by independent particles, moved to HSE06's gap, without excitons, local fields, phonons or spin–orbit coupling", "program": "dft", "known_error": "In our tests on 54 crystals with direct gaps over 1.2 eV, it missed the refractive index measured below the gap by 3% on average, while Abbe numbers were about a quarter too high, and absorption near the edge was often only half the measured."}, "notes": ["The onsets share the error of HSE06's gap. In our tests on 150 semiconductors to which it gave 1 to 4 eV, HSE06 missed the measured gap by 0.3 eV on average, and was up to about 1 eV too narrow in ionic ones.", "The remaining notes are on the crystal's structure and ground state.", "The gap in r²SCAN is typically 20 to 30% too narrow, by our tests."], "caution": "Some of these results are doubtful; see the notes after them.", "structure": {"cell": {"a": 3.773, "c": 18.729}, "sites": [["Li", "3a", 0, 0, 0], ["Sc", "3a", 0, 0, 0.4923], ["Se", "3a", 0, 0, 0.2435], ["S", "3a", 0, 0, 0.7499]], "relaxed_in": "r²SCAN", "starting_structure": "a calculated one from the Open Quantum Materials Database"}, "values": {"refractive_index_at_long_wavelengths": 2.53, "electronic_permittivity": 6.38, "refractive_index_at_589_nm": 2.72, "refractive_index_at_589_nm_by_polarisation": {"across c": 2.8, "along c": 2.55}, "birefringence_at_long_wavelengths": 0.169, "birefringence_at_589_nm": 0.252, "abbe_number": null, "onset_of_direct_absorption_at_1_per_μm_eV": 3.16, "onset_above_band_gap_eV": 1.05, "onset_of_direct_absorption_at_10_per_μm_eV": 3.27, "direct_absorption_at_589_nm_per_μm": 0, "efficiency_of_an_ideal_solar_cell_0.5_μm_thick_by_direct_absorption_percent": 1.9}, "ground_state": {"method": "r²SCAN", "program": "dft", "energy_above_hull_meV_per_atom": 7, "magnetic_order": "none"}, "notes_on_the_results": {"notes": ["Every transition is moved up by 0.77 eV, which makes the least direct gap 3.16 eV, as in HSE06. The band gap in HSE06 is 2.11 eV, and without phonons nothing is absorbed between the two.", "The transition across r²SCAN's least direct gap, at Γ, is allowed: its Kane energy 2|p|²/m is 1.99 eV, as a mean over polarisations (2.9 across c and 0.12 along c). Several states lie at each end, and the Kane energy is summed over those at one end.", "Some polarisation reaches 1 per μm at 3.16 eV, and at 3.45 eV all of them do, a spread of 0.29 eV. By axis, it is first reached at 3.16 eV across c and 3.45 eV along c.", "Up to 10 eV, the mean ε₂, smoothed by 0.1 eV, has peaks of 11 at 3.8 eV, 9.7 at 5.5 eV, 6.7 at 7.1 eV and 6.4 at 8.9 eV.", "The mean index rises by 0.1862 from 656 to 486 nm, for an Abbe number of 9.2, which doesn't count, since with phonons the crystal would absorb some of that light across its indirect gap.", "Sunlight (AM1.5G) offers 12.2 mA/cm² above the band gap of 2.11 eV, of which a film 500 nm thick on a mirror, with no reflection at its front, absorbs 1.2 by direct transitions. With only the radiative loss of a perfect absorber with that gap, a film's efficiency would be 1.9%. With so indirect a gap a real film also absorbs with a phonon's help, as silicon does, and could be far more efficient.", "Spin–orbit coupling, which is left out, narrows the least direct gap by 0.12 eV, and may move the onsets by as much."]}, "run_times": {"this_property": ["HSE06 single point with band energies (4 atoms, 108 k-points, bands at 2 k-points): 11 s on 16 vCPUs (Intel Xeon).", "r²SCAN single point with independent-particle optics (4 atoms, 242 k-points, 121-point k-mesh for the optics, 39 bands, k·p interpolation between the k-points): 8 s on 4 vCPUs (AMD EPYC).", "r²SCAN single point with independent-particle optics (4 atoms, 242 k-points, 1 k-point for the optics, 13 empty bands): 4 s on 4 vCPUs (AMD EPYC).", "Together these used 3.7 vCPU-minutes."]}}